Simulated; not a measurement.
{"film": "amorphous In–Ga–Zn oxide (In:Ga:Zn = 4:2:3)", "defect": "one H in an oxygen vacancy", "method": "Plane-wave PAW DFT in VASP 6.6.1, with the potentials In_d, Ga_d_GW, Zn, O and H, at 450 eV, in a periodic amorphous cell of about 72 metal atoms, made self-consistent at the one k-point (¼, ¼, ¼). Each run begins with a rough one in PBEsol, which in a charged cell gives a BRMIX warning, as it starts from neutral atoms. Every run is a single point at a structure that r²SCAN relaxed in our DFT code, in a cell that a learned potential had quenched. A defect's structure is a minimum from a search about one site. It needn't be the lowest there, nor its charge the stable one. The cell has one defect for about 100 O, and a uniform background cancels any charge. Its O are matched to the perfect film's by the least movement, which also names any vacant site, and a distance from the defect is from the nearest of that site and its H. r²SCAN and LAK are meta-GGAs, and HSE06 is a screened hybrid. A quadrupole coupling, as NMR sees it, is C_Q = eQV_zz/h, where V_zz is the largest principal value in size of the electric field gradient at the nucleus, with the atoms at rest and no spin. η is that tensor's asymmetry, from 0 to 1, and near 1 the sign of C_Q means little. Q is 2.85783 for ²H, −25.58 for ¹⁷O, 772 for ¹¹⁵In, 107 for ⁷¹Ga and 122 for ⁶⁷Zn, in mb (Pyykkö, Mol. Phys. 116, 1328, 2018), the last good to 8%. The cores are frozen, so their polarisation is left out. The atoms described are any H, any hydroxyl's O, the nearest metal to any H on metal and, where electrons are trapped, the nearby metal or pair of metals whose spheres gain most s electrons in r²SCAN. Beside an H, those must also match the metals that hold the electrons in our DFT code. If that leaves no O or no metal, the most changed one is added, which is that within 4 Å whose 1s level the defect moves most, up or down. In, Ga and Zn count as bonded to O within 2.65, 2.35 and 2.5 Å, and to H within 2.45, 2.2 and 2.25, and H to O within 1.3.", "film's_making": "The film is modelled by 6 cubic, periodic and stoichiometric cells of 168 atoms, with no surface and no hydrogen of their own. A learned potential cooled each from a melt, at 10 K/ps from 1,900 to 700 K, at no pressure. 2 more of this film's cells were dropped for beginning to crystallise. r²SCAN relaxed the cells to zero pressure, though a cube keeps a shear stress of about 1 GPa, and aged them: it put a vacancy (neutral, and +2) or a proton at each O, or a hydride beside each metal atom, relaxed, undid that and relaxed again, and kept any form that was over 0.04 eV lower with no O–O or metal–metal bond. A wider search can still find lower ones. A sputtered or ALD film isn't made so, and its structure may differ.", "known_errors": "Against PySCF's r²SCAN with all electrons in 11 small molecules, the gradients at In, Ga and Zn were on average 10 to 12% too small with the usual potentials, and 2 to 4% with semicore ones, which free the next s and p shells. With either they were about 4% too small at O, and 3% too large at H. In four cells of amorphous InGaZnO₄, semicore potentials raised In's by 10%, Ga's by 9% and Zn's by 4%. No value here is corrected for that. In five defects' cells with the usual potentials, a cutoff of 600 eV or four k-points moved an element's in r²SCAN by under 1% on average. No larger cell was tried, and no second code has repeated a film.", "lab_check": "Against seven measured couplings of Zn, Ga and O in crystalline oxides and hydroxides, r²SCAN's median miss was 20%, which misses our bar of 15%, LAK's 20% and HSE06's 18%. r²SCAN's were 20 to 26% too small at three Ga, 43% at the one Zn, and up to 17% too large at three O. With semicore potentials, which we tried afterwards, its median miss was 18%. We found none at In or H, or in a film.", "series": "Quadrupole couplings: single H atoms in oxygen vacancies in amorphous In–Ga–Zn oxide (In:Ga:Zn = 4:2:3)", "cell": {"name": "cell 6, site 152", "atoms_with_no_defect": "In32 Ga16 Zn24 O96", "side_Å": 13.03, "film's_density_g/cm³": 6.04}, "charge": "+1", "hydrogen_is": "H on metal", "metals_about_the_vacant_site_in_the_perfect_film": "InGaZn2", "atoms_within_4_Å_of_the_defect_or_described_below,_by_their_numbers_in_this_cell,_xyz_in_Å": "the vacant site: 0.09 0.01 0.27; H 167: 0.00 0.00 0.00; Ga 45: 0.27 -1.24 -0.94; Zn 59: -1.40 1.31 -0.42; In 26: 1.54 1.69 1.35; O 140: -0.43 2.45 0.72; O 77: 0.45 0.66 2.80; O 153: -0.51 -2.77 -0.05; Zn 56: 0.22 -2.39 1.77; O 122: -0.85 -1.29 -2.40; O 146: 2.00 -1.61 -1.30; O 110: 2.39 1.64 -0.49; O 141: -2.79 0.18 -0.93; O 88: 1.97 -1.58 1.89; O 98: -1.31 1.87 -2.48; Zn 70: 3.11 -1.74 0.33; In 1: -1.06 1.82 3.45; O 139: -3.34 -0.64 1.94; In 28: -2.45 0.08 -3.03; In 8: -2.13 -2.89 -1.61; O 158: 3.24 0.89 2.47; O 126: -1.09 -2.48 3.11", "nuclei": [{"nucleus": "²H of atom 167", "is": "an H on metal", "neighbours_(and_how_many_O_each_metal_has)": "Ga at 1.58 Å (3 O), Zn at 1.96 Å (3 O); nearest O at 2.59 and 2.81 Å", "C_Q_MHz": {"r²SCAN": 0.073, "LAK": 0.076, "HSE06": 0.073}, "η": {"r²SCAN": 0.26, "LAK": 0.26, "HSE06": 0.27}}, {"nucleus": "¹⁷O of atom 153", "is": "the most changed O within 4 Å", "neighbours_(and_how_many_O_each_metal_has)": "Ga at 1.93 Å (3 O), Ga at 1.96 Å (4 O), Zn at 1.99 Å (4 O), In at 2.26 Å (5 O)", "from_the_defect_Å": 2.81, "in_the_perfect_film": "Ga at 1.89 Å (4 O), Ga at 1.91 Å (5 O), In at 2.21 Å (5 O), Zn at 2.37 Å (5 O)", "moved_from_there_Å": 0.07, "in_the_perfect_film_in_r²SCAN": {"C_Q_MHz": -3.33, "η": 0.62}, "C_Q_MHz": {"r²SCAN": 4.18, "LAK": 3.86, "HSE06": 4.39}, "η": {"r²SCAN": 0.66, "LAK": 0.71, "HSE06": 0.64}}, {"nucleus": "⁷¹Ga of atom 45", "is": "the nearest metal to an H on metal", "neighbours": "O at 1.80, 1.84 and 1.93 Å; H at 1.58 Å; nearest metal Zn at 2.95 Å", "from_the_defect_Å": 1.58, "in_the_perfect_film": "O at 1.79, 1.82, 1.84 and 1.89 Å; nearest metal Zn at 2.81 Å", "moved_from_there_Å": 0.1, "in_the_perfect_film_in_r²SCAN": {"C_Q_MHz": 16.4, "η": 0.52}, "C_Q_MHz": {"r²SCAN": 22.8, "LAK": 22.9, "HSE06": 23.4}, "η": {"r²SCAN": 0.39, "LAK": 0.39, "HSE06": 0.4}}], "other_atoms_within_4_Å": {"columns": "the atom (and its neighbours), its distance from the defect in Å, C_Q in MHz in the perfect film in r²SCAN, the same here in r²SCAN, LAK and HSE06, and η here in r²SCAN", "rows": ["Zn 59 (3 O and 1 H, was 4 O) 1.96 -33.5 -41.1 -41.3 -43.5 0.48", "In 26 (5 O, was 6 O) 2.47 238 -280 -276 -294 0.90", "O 140 (In2Zn, was In3Zn) 2.54 2.62 4.82 4.48 5.05 0.17", "O 77 (In3, was In3Zn) 2.64 -3.07 4.70 4.32 4.97 0.49", "Zn 56 (4 O, was 5 O) 2.83 -25.6 24.3 24.8 -25.1 0.99", "O 122 (In2GaZn) 2.85 -3.31 2.91 2.80 3.03 0.99", "O 146 (InGaZn) 2.88 5.86 5.81 5.30 6.09 0.39", "O 110 (In2Zn) 2.92 5.51 4.71 4.38 4.90 0.56", "O 141 (In2Zn) 2.95 4.67 4.67 4.25 4.92 0.56", "O 88 (InZn3) 2.96 2.16 1.91 1.84 1.93 0.12", "O 98 (In3Zn) 3.37 -2.23 2.37 2.15 2.54 0.73", "Zn 70 (4 O) 3.49 -6.1 4.9 5.0 5.1 0.80", "In 1 (4 O, was 5 O) 3.84 157 268 265 282 0.70", "O 139 (In2Ga) 3.87 -3.62 -4.30 -3.98 -4.51 0.87", "In 28 (5 O) 3.90 206 233 232 247 0.83", "In 8 (5 O) 3.93 259 -223 -220 -237 0.75", "O 158 (In4) 3.95 2.19 2.28 2.11 2.46 0.31", "O 126 (In2Zn) 3.95 6.05 5.37 4.91 5.61 0.61"]}, "run_times": ["r²SCAN ground state, with core levels and field gradients, in VASP, 2 runs (168 atoms): 496 to 792 s each on 16 vCPUs (AMD EPYC, Intel Xeon).", "LAK ground state, with core levels and field gradients, in VASP (168 atoms): 871 s on 16 vCPUs (AMD EPYC).", "HSE06 ground state, with core levels and field gradients, in VASP (168 atoms): 2,590 s on 16 vCPUs (Intel Xeon)."]}